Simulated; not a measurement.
{"formula": "Ca2Al2Sn2O9", "space_group": "Pbcn", "property": "relaxed structure and formation energy", "method": {"name": "r²SCAN", "program": "dft", "known_error": "On oxides and halides in our tests, it missed measured formation enthalpies by 0.07 eV per atom and volumes by 1% on average. Its competing phases and elements may have used any of our builds. Put on one zero, their energies agreed within 0.13 meV per atom in nine of ten, but about one magnetic run in fifty ended in another state."}, "notes": ["A learned potential took the relaxation's first steps, and DFT finished it. No distortion of lower symmetry was looked for, except any that an order of spins or orbitals brings, so the crystal may be unstable against one.", "The values with spin–orbit coupling rest on a further run, with no atom moved. All the others leave it out.", "The hull is built from a list of measured and predicted phases of these elements, in the same method. Most of those were relaxed by a learned potential and then loosely by DFT, which in a few left the potential's cell as it was.", "A label such as O1 counts that element's sites, in the structure's order.", "The formation energy is relative to fcc Ca, fcc Al, grey Sn and O₂ molecules.", "Our list of phases has no other structure of this formula, so none was compared.", "The gap in r²SCAN is typically 20 to 30% too narrow, by our tests."], "values": {"formation_energy_eV_per_atom": -2.788, "energy_above_hull_meV_per_atom": 0, "cohesive_energy_eV_per_atom": 5.68, "band_gap_eV": 3.78, "gap_is_direct": true, "least_direct_gap_eV": 3.78, "density_g_per_cm3": 4.64, "volume_Å3_per_atom": 12.3, "magnetic_order": "none", "formation_energy_with_spin_orbit_eV_per_atom": -2.785, "band_gap_with_spin_orbit_eV": 3.78, "least_direct_gap_with_spin_orbit_eV": 3.78, "dimensions_of_bonding": 3, "is_polar": false, "nearest_neighbours_Å": {"Al–O": 1.74, "Sn–O": 2.02, "Ca–O": 2.3}, "neighbours": {"Ca": "7 O at 2.30 to 2.61 Å", "Al": "4 O (2 at 1.74, 1 at 1.76 and 1 at 1.78 Å) [AlO₄ tetrahedron, angles 101 to 114°]", "Sn": "6 O at 2.02 to 2.21 Å [SnO₆ octahedron, angles 79 to 99°]", "O1": "2 Sn at 2.07 Å (130° apart) and 2 Ca at 2.49 Å", "O2": "1 Al at 1.74 Å, 1 Sn at 2.02 Å (Al–O–Sn 136°) and 1 Ca at 2.39 Å", "O3": "1 Al at 1.78 Å, 2 Sn at 2.11 and 2.21 Å and 1 Ca at 2.41 Å", "O4": "2 Sn at 2.04 and 2.06 Å (104° apart) and 2 Ca at 2.30 and 2.61 Å", "O5": "2 Al at 1.74 and 1.76 Å (134° apart) and 2 Ca at 2.39 and 2.47 Å"}, "shortest_distances_of_other_pairs_Å": {"Ca–Al": 3.05, "Al–Al": 3.22, "Sn–Sn": 3.23, "Ca–Ca": 3.33, "Ca–Sn": 3.4, "Al–Sn": 3.41}, "lowest_mixture_of_other_formulas": [{"formula": "CaSnO3", "space_group": "Pnma", "share_of_atoms": 0.667, "formation_energy_eV_per_atom": -2.5, "structure_is_from": "the Materials Project"}, {"formula": "Al2O3", "space_group": "R-3c", "share_of_atoms": 0.333, "formation_energy_eV_per_atom": -3.308, "structure_is_from": "the Materials Project"}], "energy_above_that_mixture_meV_per_atom": -18}, "measured": ["Measured at an unlisted temperature: a = 8.987 Å, b = 5.489 Å and c = 14.903 Å (Yamane et al., Acta Crystallographica E, 2010; COD 2227193). The relaxed volume is 0.4% larger. In the measured cell, the relaxed fractional coordinates put every atom within 0.02 Å of its measured place.", "Measured: volume 12.25 Å³/atom (293 K, diffraction)."], "structure": {"cell": {"a": 8.995, "b": 5.5, "c": 14.914}, "sites": [["Ca", "8d", 0.0669, 0.1376, 0.1459], ["Al", "8d", 0.1568, 0.3093, 0.5286], ["Sn", "8d", 0.1554, 0.3661, 0.834], ["O", "4c", 0, 0.4732, 0.25], ["O", "8d", 0.0146, 0.2279, 0.9259], ["O", "8d", 0.1618, 0.3089, 0.4095], ["O", "8d", 0.1674, 0.0353, 0.7723], ["O", "8d", 0.2271, 0.4199, 0.0717]], "relaxed_in": "r²SCAN", "before_relaxation": {"source": "a measured one from the Crystallography Open Database", "space_group": "Pbcn", "cell": {"a": 8.987, "b": 5.489, "c": 14.903}, "sites": [["Ca", "8d", 0.0671, 0.1384, 0.146], ["Al", "8d", 0.1563, 0.3104, 0.5282], ["Sn", "8d", 0.1554, 0.3661, 0.834], ["O", "4c", 0, 0.475, 0.25], ["O", "8d", 0.0156, 0.231, 0.926], ["O", "8d", 0.1618, 0.3088, 0.409], ["O", "8d", 0.1686, 0.0365, 0.7725], ["O", "8d", 0.2277, 0.4205, 0.0714]]}}, "notes_on_the_results": {"notes": ["Through its 7 O, Ca shares a face with 1 Ca, edges with 2 Al and 3 Sn, and corners with 2 Ca, 2 Al and 3 Sn. Through its 4 O, Al shares edges with 2 Ca, and corners with 2 Ca, 2 Al (Al–O–Al 134°) and 3 Sn. Through its 6 O, Sn shares edges with 3 Ca and 2 Sn, and corners with 3 Ca, 3 Al and 1 Sn (Sn–O–Sn 130°).", "The relaxed crystal is itself among the listed phases, one from the Materials Project, and the Materials Project or the COD lists a sample in its space group.", "No moments survive from a start with parallel spins.", "The band gap is direct, at Γ. The valence bands are as high at a point near k = (0, 0.1, 0), to within 0.01 eV. Here k is in the reciprocal axes of the conventional cell."]}, "run_times": {"relaxation_and_ground_state": ["The learned potential PET-MAD, first guess at the structure, which DFT may not use (60 atoms): 74 s on 4 vCPUs (AMD EPYC).", "r²SCAN single point, 2 runs (60 atoms): 21 s (12 k-points, spin-polarised) and 32 s (60 k-points) on 16 vCPUs (AMD EPYC).", "r²SCAN single point (60 atoms, 12 k-points): 28 s on 4 vCPUs (AMD EPYC).", "r²SCAN relaxation (60 atoms, 12 k-points, 5 steps): 19 s on 16 vCPUs (AMD EPYC).", "r²SCAN single point with band energies, 3 runs (60 atoms, 12 k-points): from 16 s (bands at 11 k-points) to 53 s (bands at 36 k-points) on 16 vCPUs, summing to 86 s.", "r²SCAN+SOC single point with band energies (60 atoms, 12 k-points, bands at 12 k-points): 80 s on 16 vCPUs (AMD EPYC).", "Together these used 70 vCPU-minutes."]}}